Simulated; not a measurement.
{"formula": "La(CN2)Cl", "space_group": "P2_1/m", "property": "self-trapping of a carrier as a small polaron", "of": {"carrier": "electron"}, "method": {"name": "r²SCAN supercell at one k-point, searched from several distortions in PBEsol, with the carrier's self-interaction avoided by taking its energy from an orbital of the distorted, neutral cell and its forces from a run with a twentieth of it, and corrected for the cell's size", "program": "VASP 6.6.1, with our DFT code for the permittivities, and pydefect 0.10.1 for the correction", "known_error": "In 34 cases in oxides and halides, of which only three were free holes, it agreed with measurement on whether a carrier traps itself."}, "notes": ["The remaining notes are on the crystal's structure and ground state.", "The gap in r²SCAN is typically 20 to 30% too narrow, by our tests."], "caution": "Some of these results are doubtful; see the notes after them.", "values": {"trapping_energy_eV": null}, "structure": {"cell": {"a": 5.338, "b": 4.035, "c": 7.589, "beta": 100.43}, "sites": [["La", "2e", 0.1781, 0.25, 0.236], ["C", "2e", 0.3466, 0.25, 0.8588], ["N", "2e", 0.1225, 0.25, 0.881], ["N", "2e", 0.5676, 0.25, 0.841], ["Cl", "2e", 0.7445, 0.25, 0.4567]], "relaxed_in": "r²SCAN", "starting_structure": "a measured one from the Crystallography Open Database"}, "ground_state": {"method": "r²SCAN", "program": "our DFT code", "energy_above_hull_meV_per_atom": 0, "magnetic_order": "none"}, "notes_on_the_results": {"notes": ["The supercell has 60 atoms, and its images lie 9.7 Å apart. In that cell, at one mean-value k-point, away from Γ, VASP relaxed two starting distortions with PBEsol, and then with r²SCAN the lowest that stayed localised. In r²SCAN, at that k-point, the undistorted cell's lowest empty orbital is 92% on La, counting only what lies within spheres about the atoms, which would miss much of it if it is s-like. The electron's level is the energy of the lowest empty orbital of the distorted, neutral cell.", "Self-trapping energy: not settled, since the electron is bound by 0.35 eV on La, whose empty 4f levels r²SCAN puts too low, so neither the site nor the energy can be trusted.", "In the lowest state whose relaxation finished in r²SCAN, the electron traps itself and gains 0.35 eV over a free one at the conduction-band bottom, and its level lies 1.15 eV below that edge. These numbers, and the structure below, are only for information and may be wrong.", "99% of its orbital is on one La. The La's 5 bonds to N, of 2.55 to 2.67 Å, lengthen by between 0.14 and 0.16 Å, and its 4 bonds to Cl, of 3.04 to 3.19 Å, lengthen by 0.06 Å.", "These energies already include pydefect's correction for the cell's small size, mostly for the ions' polarisation beyond it. It lowers the electron's energy by 0.30 eV and deepens its level by 0.61 eV, but those parts depend on the supercell. The correction uses a high-frequency permittivity of 3.8 to 5.6 by axis, and a static permittivity of 11.7 to 17.7 by axis."]}, "run_times": {"this_property": ["Our DFT code, r²SCAN single point (10 atoms, 60 k-points): 7 s on 4 vCPUs (Intel Xeon 6975P-C).", "Our DFT code, r²SCAN DFPT Γ-point phonons, permittivity and Born charges with their ground state (10 atoms, 60 k-points, further k-points of its own for the field's response): 21 s on 16 vCPUs (AMD EPYC).", "pydefect, finite-size charge corrections, 3 runs: 3 to 5 s each on 4 vCPUs (Intel Xeon), summing to 12 s."]}}